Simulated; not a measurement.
{"material": "amorphous SiO₂/largely crystalline HfO₂ with an oxide layer of 75% Li and 25% Na", "family": "dipole layers between amorphous silica and largely crystalline hafnia", "design": {"dopant": "Li", "codopant": "Na", "share": 25}, "added_cations_1e14_per_cm2": {"Li": 5.44, "Na": 1.81}, "method": "Learned potentials made this structure. NEP89 quenched the two films, and PET-MAD relaxed them, and then, with every mass set to 25 u, melted the middle of the stack at 5000 K, held it at 3200 K for 4.5 ps, cooled it to 1400 K in 9 ps and then to 100 K, and relaxed it. r²SCAN at 500 eV (PAW, Γ point, dipole correction) then relaxed it for up to 12 steps, towards 0.12 eV/Å. Atoms tagged 0 stayed where the potentials put them, and those tagged 2 moved as one body. The undoped stacks' and crystalline oxides' values were calculated beforehand in the DFT code, with the same PAW files. A threshold shift is the vacuum step of a blank, which is the same stack with a layer of HfO₂, less this stack's.", "check_against_measurements": "This method missed its check: for six elements, differences between mean shifts were 0.32 V off, where 0.25 was allowed and predicting no change gives 0.44. That supports a large change's direction, and not its size. The other quantities are unchecked. No measured shift was compared for Li. No measured shift was compared for Na.", "limits": "There is no silicon channel, gate metal or fixed charge, and the layer was put at the interface by hand. The potentials have no explicit long-range electrostatics. PET-MAD's energies favour large dipoles more than r²SCAN's do, so it probably exaggerates differences between layers. The slab's free faces can set its gap. The melt's height is fixed by an assumed volume for each oxide, which the added thickness mostly repeats.", "note": "This is one small glass. Its step scatters from glass to glass by 0.6 to 1.2 V, depending on the layer, so only the mean of many is a prediction. A state's shares are as the DFT code divides it among the atoms, and another division would give other shares.", "zero_of_the_shifts": "The blank only adds HfO₂ to HfO₂, which should shift nothing, yet its vacuum step lies 0.26 ± 0.05 V from that of the stack with no layer, for an unknown cause. So the zero of these shifts is unsure by about that much, and those from the blank were mostly more negative than the measured ones.", "threshold_shift_of_all_cells_V": {"mean": -1.028, "standard_error": 0.078, "cells": 127, "mean_from_the_stack_with_no_layer": -0.762}, "r2SCAN": {"vacuum_step_hafnia_less_silica_eV": 0.331, "slab_gap_eV": 3.674, "highest_filled_state_shares": {"O": 0.94, "Si": 0.0, "Hf": 0.05, "Li": 0.01, "Na": 0.0}, "lowest_empty_state_shares": {"O": 0.67, "Si": 0.27, "Hf": 0.0, "Li": 0.01, "Na": 0.05}, "threshold_shift_V": -2.033, "largest_force_left_eV_per_angstrom": 0.102, "dopants": {"Li": {"effective_coordination_number": 2.97, "oxygen_bond_angstrom": 1.935, "share_of_its_oxygens_on_Si": 0.38, "share_of_its_oxygens_on_Hf": 0.75}, "Na": {"effective_coordination_number": 3.78, "oxygen_bond_angstrom": 2.341, "share_of_its_oxygens_on_Si": 0.86, "share_of_its_oxygens_on_Hf": 0.29}}, "Si_O_Si_bridges": 43, "oxygens_on_one_Si": 10, "O_O_bonds": 0}, "structure_from_the_learned_potentials": {"cell_angstrom": [10.5, 10.5, 27.0], "elements": "O O O O O Si Si Si Si O Si Si O O O O O O O O Si Si O O Si Si O O O O Si O O Si Si O O Si O O Si Si Si Si O Si O O O O O O Si Si O O O Si O O O O O Si O O O O O Si O O Hf O Hf Hf Hf Hf O O O O O O O O O O O Hf O O O O O O O O O O O O O O Hf Hf Hf O O O O O Hf Hf Hf O O O O O Hf Hf Hf Hf Hf Hf O Hf O Hf Hf O O O O O Hf Hf O O Hf O O O O Li O Na Na Li O Li O Li Li Li", "tags": "011010011110010011100101011000111100001111111011100001110000000000111001221111211121211221222121121212211212212121211212122122221122111121222112111111111111", "positions_angstrom": [[1.5, 6.109, 8.369], [10.251, 1.948, 11.596], [10.085, 9.766, 11.736], [9.453, 1.032, 5.042], [10.081, 7.466, 13.271], [4.208, 8.184, 6.047], [9.647, 2.476, 5.837], [7.337, 4.736, 14.846], [0.38, 8.811, 12.844], [3.308, 9.425, 10.053], [8.237, 4.71, 9.205], [3.072, 6.487, 8.235], [7.533, 4.379, 7.738], [10.045, 4.637, 12.145], [8.498, 3.562, 5.423], [2.8, 2.696, 7.361], [2.434, 1.629, 9.722], [1.416, 3.748, 10.619], [7.077, 5.949, 13.789], [9.347, 2.106, 7.4], [7.524, 4.675, 6.152], [10.354, 3.521, 11.04], [7.769, 8.031, 7.48], [6.282, 2.709, 11.501], [6.704, 9.218, 7.51], [0.119, 6.851, 8.717], [6.474, 3.42, 14.526], [3.265, 4.152, 5.276], [8.193, 6.123, 5.767], [9.105, 8.671, 5.24], [2.782, 2.829, 10.817], [5.816, 0.783, 13.366], [9.228, 0.525, 9.545], [6.343, 1.13, 11.899], [9.963, 10.041, 5.553], [0.976, 9.902, 5.034], [5.645, 8.907, 6.325], [2.952, 1.328, 8.225], [5.452, 0.237, 10.874], [2.951, 2.326, 12.326], [5.677, 6.408, 13.065], [2.265, 8.2, 10.428], [9.392, 0.601, 11.164], [5.616, 4.061, 10.933], [9.278, 6.024, 9.264], [2.338, 2.895, 5.804], [7.916, 0.716, 11.821], [3.279, 6.952, 9.842], [4.494, 6.326, 14.128], [3.351, 7.867, 7.4], [0.69, 3.065, 5.672], [9.98, 10.101, 7.175], [4.397, 5.188, 5.915], [4.72, 10.115, 9.596], [5.808, 9.07, 8.909], [5.28, 5.256, 11.957], [5.934, 4.643, 5.712], [2.359, 10.478, 5.649], [3.961, 5.355, 7.483], [3.424, 9.337, 5.227], [2.252, 0.192, 7.281], [2.692, 1.472, 5.054], [4.458, 0.77, 8.489], [8.807, 7.499, 6.373], [10.143, 7.243, 7.237], [4.354, 6.725, 5.3], [0.777, 8.027, 9.68], [9.199, 3.575, 9.86], [6.814, 4.841, 10.044], [9.003, 0.622, 7.957], [7.481, 0.161, 7.527], [1.825, 8.402, 11.997], [3.971, 4.961, 21.538], [5.121, 3.21, 21.962], [7.918, 8.367, 17.738], [5.38, 3.226, 16.567], [0.099, 5.371, 13.912], [0.464, 10.236, 16.19], [10.371, 3.22, 21.966], [1.545, 10.248, 18.22], [3.687, 6.959, 16.905], [1.55, 3.113, 18.181], [2.679, 3.218, 21.913], [0.769, 3.508, 14.404], [5.442, 4.961, 20.148], [9.231, 3.435, 17.667], [1.054, 5.022, 16.55], [5.44, 8.463, 20.146], [10.368, 10.219, 21.961], [5.515, 10.215, 16.389], [7.926, 10.217, 21.912], [7.968, 8.467, 19.954], [5.442, 1.464, 20.143], [4.319, 1.507, 16.111], [2.676, 10.214, 21.909], [9.107, 6.697, 17.346], [1.864, 6.257, 14.203], [2.72, 1.47, 19.954], [6.793, 1.4, 16.262], [2.718, 8.468, 19.949], [4.072, 3.165, 18.153], [5.118, 10.213, 21.959], [5.116, 6.711, 21.961], [4.163, 3.634, 10.288], [3.21, 7.525, 15.068], [1.306, 10.219, 20.436], [2.972, 1.46, 17.774], [7.969, 4.965, 19.957], [10.367, 6.716, 21.962], [3.799, 4.367, 16.017], [7.924, 6.72, 21.912], [0.568, 9.802, 14.137], [6.56, 3.214, 20.437], [8.12, 1.57, 17.74], [1.31, 3.22, 20.438], [6.892, 8.766, 16.07], [6.777, 6.721, 18.41], [7.971, 1.469, 19.955], [9.511, 9.458, 17.254], [7.928, 3.217, 21.913], [2.717, 4.916, 17.662], [3.969, 8.462, 21.535], [9.219, 8.466, 21.54], [8.049, 5.136, 17.872], [6.556, 6.713, 20.437], [9.222, 4.966, 21.541], [2.675, 6.718, 21.905], [3.974, 1.463, 21.537], [1.672, 6.74, 18.415], [0.347, 3.103, 16.38], [6.557, 10.215, 20.436], [0.19, 8.468, 20.15], [4.112, 10.035, 17.819], [6.908, 10.263, 18.263], [1.66, 8.503, 16.207], [1.647, 1.444, 16.203], [9.223, 1.468, 21.541], [2.731, 8.471, 17.93], [0.192, 1.472, 20.15], [2.72, 4.963, 19.952], [1.305, 6.717, 20.433], [5.914, 7.849, 12.435], [9.589, 1.371, 16.277], [0.19, 4.967, 20.148], [6.718, 5.007, 16.349], [0.399, 6.745, 17.043], [6.767, 3.148, 18.241], [7.941, 8.069, 14.06], [5.782, 7.159, 10.278], [4.111, 1.63, 13.779], [4.313, 9.227, 14.98], [3.176, 4.799, 14.318], [8.955, 4.755, 15.027], [1.254, 2.131, 13.238], [7.106, 1.715, 14.456], [5.212, 9.394, 13.279]]}, "structure_after_r2SCAN": {"cell_angstrom": [10.5, 10.5, 27.0], "elements": "O O O O O Si Si Si Si O Si Si O O O O O O O O Si Si O O Si Si O O O O Si O O Si Si O O Si O O Si Si Si Si O Si O O O O O O Si Si O O O Si O O O O O Si O O O O O Si O O Hf O Hf Hf Hf Hf O O O O O O O O O O O Hf O O O O O O O O O O O O O O Hf Hf Hf O O O O O Hf Hf Hf O O O O O Hf Hf Hf Hf Hf Hf O Hf O Hf Hf O O O O O Hf Hf O O Hf O O O O Li O Na Na Li O Li O Li Li Li", "tags": "011010011110010011100101011000111100001111111011100001110000000000111001221111211121211221222121121212211212212121211212122122221122111121222112111111111111", "positions_angstrom": [[1.5, 6.109, 8.369], [10.248, 1.947, 11.557], [10.05, 9.714, 11.564], [9.453, 1.032, 5.042], [10.261, 7.565, 13.248], [4.208, 8.184, 6.047], [9.647, 2.476, 5.837], [7.559, 4.721, 14.432], [0.448, 8.913, 12.702], [3.307, 9.426, 9.949], [8.254, 4.683, 9.21], [3.072, 6.487, 8.235], [7.533, 4.379, 7.738], [9.998, 4.744, 12.005], [8.498, 3.562, 5.423], [2.8, 2.696, 7.361], [2.385, 1.608, 9.692], [1.431, 3.74, 10.619], [7.331, 5.945, 13.371], [9.347, 2.106, 7.4], [7.524, 4.675, 6.152], [10.361, 3.534, 11.036], [7.769, 8.031, 7.48], [6.25, 2.614, 11.336], [6.704, 9.218, 7.51], [0.115, 6.843, 8.719], [6.806, 3.379, 14.034], [3.265, 4.152, 5.276], [8.193, 6.123, 5.767], [9.105, 8.671, 5.24], [2.775, 2.801, 10.781], [5.882, 0.724, 13.353], [9.187, 0.549, 9.528], [6.354, 1.097, 11.884], [9.963, 10.041, 5.553], [0.976, 9.902, 5.034], [5.645, 8.907, 6.325], [2.952, 1.328, 8.225], [5.46, 0.138, 10.9], [3.017, 2.232, 12.242], [5.872, 6.421, 12.8], [2.294, 8.21, 10.368], [9.393, 0.616, 11.132], [5.593, 3.998, 10.865], [9.265, 6.021, 9.241], [2.338, 2.895, 5.804], [7.937, 0.711, 11.83], [3.301, 6.948, 9.823], [4.809, 6.53, 13.962], [3.351, 7.867, 7.4], [0.69, 3.065, 5.672], [9.98, 10.101, 7.175], [4.397, 5.188, 5.915], [4.732, 10.103, 9.58], [5.811, 9.064, 8.884], [5.239, 5.153, 11.931], [5.934, 4.643, 5.712], [2.359, 10.478, 5.649], [3.961, 5.355, 7.483], [3.424, 9.337, 5.227], [2.252, 0.192, 7.281], [2.692, 1.472, 5.054], [4.458, 0.77, 8.489], [8.807, 7.499, 6.373], [10.143, 7.243, 7.237], [4.354, 6.725, 5.3], [0.793, 8.022, 9.66], [9.231, 3.546, 9.807], [6.815, 4.805, 10.027], [9.003, 0.622, 7.957], [7.481, 0.161, 7.527], [1.908, 8.513, 11.923], [3.996, 5.02, 21.01], [5.146, 3.269, 21.435], [7.89, 8.466, 17.249], [5.478, 3.287, 16.136], [0.379, 5.406, 13.725], [0.436, 10.358, 15.876], [10.395, 3.279, 21.439], [1.541, 10.31, 17.722], [3.71, 7.049, 16.424], [1.589, 3.251, 17.622], [2.703, 3.277, 21.386], [0.828, 3.468, 13.958], [5.466, 5.02, 19.621], [9.279, 3.437, 17.285], [1.089, 5.177, 15.886], [5.465, 8.522, 19.619], [10.392, 10.278, 21.434], [5.554, 10.316, 15.811], [7.95, 10.276, 21.385], [7.992, 8.526, 19.427], [5.466, 1.523, 19.616], [4.341, 1.617, 15.612], [2.701, 10.274, 21.382], [9.165, 6.885, 16.878], [2.187, 6.189, 13.539], [2.745, 1.529, 19.427], [6.825, 1.479, 15.859], [2.743, 8.527, 19.422], [4.115, 3.234, 17.662], [5.143, 10.272, 21.432], [5.14, 6.77, 21.434], [4.136, 3.613, 10.202], [3.257, 7.584, 14.58], [1.331, 10.278, 19.909], [3.027, 1.54, 17.266], [7.994, 5.024, 19.43], [10.391, 6.775, 21.435], [3.898, 4.456, 15.537], [7.949, 6.779, 21.385], [0.627, 10.079, 13.818], [6.584, 3.273, 19.909], [8.205, 1.531, 17.266], [1.334, 3.279, 19.911], [6.972, 8.896, 15.507], [6.824, 6.782, 17.866], [7.995, 1.528, 19.428], [9.339, 9.945, 17.042], [7.953, 3.276, 21.386], [2.77, 4.999, 17.126], [3.993, 8.522, 21.008], [9.244, 8.525, 21.013], [8.156, 5.22, 17.347], [6.58, 6.772, 19.91], [9.247, 5.025, 21.014], [2.699, 6.777, 21.378], [3.999, 1.522, 21.01], [1.694, 6.776, 17.888], [0.317, 3.187, 15.912], [6.582, 10.274, 19.909], [0.215, 8.527, 19.623], [4.079, 10.115, 17.214], [6.789, 10.282, 17.757], [1.585, 8.532, 15.729], [1.637, 1.498, 15.744], [9.247, 1.528, 21.014], [2.743, 8.538, 17.416], [0.217, 1.531, 19.623], [2.744, 5.022, 19.425], [1.329, 6.776, 19.906], [6.078, 7.791, 12.017], [9.57, 1.511, 15.63], [0.215, 5.026, 19.621], [6.786, 5.037, 15.856], [0.453, 6.871, 16.528], [6.808, 3.22, 17.762], [8.058, 8.135, 13.588], [5.893, 7.046, 9.967], [4.051, 1.463, 13.678], [4.245, 9.315, 14.454], [3.617, 4.891, 13.736], [9.133, 4.765, 14.857], [1.331, 1.831, 13.231], [7.58, 1.707, 14.2], [5.277, 9.332, 12.857]]}, "run_times": ["melt and quench of 2 cells with the learned potential PET-MAD, 64 runs (156 atoms): 2,222 to 4,991 s each on 4 vCPUs (AMD EPYC, Intel Xeon).", "r²SCAN relaxation, 127 runs (156 atoms): 95 to 758 s each on 16 vCPUs (AMD EPYC, Intel Xeon).", "HSE06 single point, 4 runs (156 atoms): 324 to 595 s each on 16 vCPUs (AMD EPYC, Intel Xeon)."]}